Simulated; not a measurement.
{"formula": "CuAuIn2Te4", "space_group": "I-4", "property": "a calculation that gave no result", "of": {"calculation": "an absorption spectrum with spin–orbit coupling", "settings": {"gap": "HSE06", "wavelength": 589, "thickness": 500}}, "method": {"name": "an absorption spectrum with spin–orbit coupling, for the crystal as relaxed in r²SCAN+rVV10", "program": "dft"}, "notes": ["The remaining notes are on the crystal's structure and ground state.", "The ground state's two gaps alone don't show whether spin–orbit coupling has inverted the bands.", "r²SCAN+rVV10 puts Cu's and Ag's filled d levels too high, so such a compound's gap is typically 0.6 to 1.1 eV too narrow, and can close."], "structure": {"cell": {"a": 6.293, "c": 12.62}, "sites": [["Cu", "2a", 0, 0, 0], ["Au", "2c", 0, 0.5, 0.25], ["In", "2b", 0, 0, 0.5], ["In", "2d", 0, 0.5, 0.75], ["Te", "8g", 0.2267, 0.2386, 0.1202]], "relaxed_in": "r²SCAN+rVV10", "starting_structure": "a calculated one from the Open Quantum Materials Database"}, "ground_state": {"method": "r²SCAN+rVV10", "program": "dft", "energy_above_hull_meV_per_atom": 25, "magnetic_order": "none"}, "notes_on_the_results": {"notes": ["With spin–orbit coupling r²SCAN's bands have no gap, against 0.11 eV without it, and a metal's spectrum with the coupling hasn't been set up here."]}, "run_times": {"this_calculation": ["r²SCAN single point, 2 runs (8 atoms): 9 s (36 k-points) and 14 s (144 k-points) on 4 vCPUs (AMD EPYC).", "r²SCAN single point with band energies, 3 runs (8 atoms, 5×5×5 k-mesh): from 11 s (bands at 3 k-points) to 31 s (bands at 80 k-points) on 4 vCPUs (AMD EPYC), summing to 58 s.", "r²SCAN+SOC single point with band energies (8 atoms, 75 k-points, with a search for the band edges over many further k-points): 86 s on 16 vCPUs (AMD EPYC).", "Together these used 28 vCPU-minutes."]}}